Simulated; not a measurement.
{"formula": "Y3Au2Sn4", "space_group": "C2/m", "property": "Mössbauer parameters", "of": {"nucleus": "119Sn"}, "method": {"name": "r²SCAN", "program": "dft", "known_error": "In our tests its isomer shifts missed 27 measured ones by 0.12 mm/s on average, and its splittings were typically a quarter off, and too large for tin(II)."}, "notes": ["The parameters are for atoms at rest. Velocities are for the γ ray of 23.87 keV. The splitting has the sign of eQVzz, for the excited level's tabulated quadrupole moment Q of −132 mb (Stone, IAEA, INDC(NDS)-0833, 2021). A site's number counts its element's sites in the structure's order.", "The isomer shift is against CaSnO₃ or SnO₂, from the density at the nucleus by a straight line that is fitted to the measured shifts of 27 sites. How well it ranks similar crystals hasn't been tested.", "Spin–orbit coupling is left out, which can move the gradients at and beside Au and Sn. In our tests it moved some heavy elements' by next to nothing, and Bi's in Bi₂Se₃ by over half.", "Where the asymmetry is near 1, the signs and Vzz's axis say little."], "caution": "The crystal's structure or ground state is in some doubt; see the notes after the results.", "structure": {"cell": {"a": 11.519, "b": 4.588, "c": 8.942, "beta": 104.34}, "sites": [["Y", "2a", 0, 0, 0], ["Y", "4i", 0.3271, 0, 0.3423], ["Au", "4i", 0.3562, 0, 0.6852], ["Sn", "4i", 0.0347, 0, 0.36], ["Sn", "4i", 0.3101, 0, 0.9651]], "relaxed_in": "r²SCAN", "starting_structure": "a guess, made by putting other elements into a known structure and scaling its cell"}, "values": {"sites": {"Sn1": {"isomer_shift_mm_per_s": 1.79, "quadrupole_splitting_mm_per_s": -0.45, "Vzz_1e21_V_per_m2": 5.17, "asymmetry": 0.5, "Vzz_axis": "towards a neighbouring Sn"}, "Sn2": {"isomer_shift_mm_per_s": 1.91, "quadrupole_splitting_mm_per_s": 0.72, "Vzz_1e21_V_per_m2": -7.65, "asymmetry": 0.91, "Vzz_axis": "at 27° to its shortest bond (to Au)"}}, "mean_isomer_shift_mm_per_s": 1.85}, "ground_state": {"method": "r²SCAN", "program": "dft", "energy_above_hull_meV_per_atom": 170, "magnetic_order": "none"}, "notes_on_the_results": {"notes": ["By Löwdin's projections, Sn1's valence shell holds 1.41 s and 3.16 p electrons, of which the p orbital along the axis of Vzz holds 0.95 electrons, and the two across it 1.11 each on average; Sn2's valence shell holds 1.38 s and 2.99 p electrons, of which the p orbital along the axis of Vzz holds 1.12 electrons, and the two across it 0.94 each on average. These counts move charge from anions to cations, so they compare only between sites with like neighbours, and to about 0.03 electron. In our tests an imbalance of under 0.2 electron followed the gradient poorly. In a few test crystals an s electron was worth about +3.6 mm/s of shift, and a p electron −0.4.", "The remaining notes are on the crystal's structure and ground state.", "The crystal's relaxation moved far from the starting structure.", "Started from a learned potential's guess instead, DFT relaxes the crystal into another form, with space group C2/m and 25.00 Å³ per atom, which is 12 meV per atom lower, and which the energy above the hull doesn't count."]}, "run_times": {"this_property": ["r²SCAN single point with electric field gradients, 2 runs (9 atoms): 17 s (810 k-points) and 26 s (1,728 k-points) on 16 vCPUs (AMD EPYC).", "r²SCAN single point (9 atoms, 450 k-points): 18 s on 16 vCPUs (AMD EPYC).", "Together these used 16 vCPU-minutes."]}}